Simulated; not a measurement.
{"formula": "PdP2O6", "space_group": "Pmna", "property": "Raman spectrum", "method": {"name": "harmonic modes at Γ, from force constants, Born charges and Raman tensors by perturbation theory in r²SCAN, with Placzek's formula for a powder's areas at 532 nm and 300 K, off resonance", "program": "The DFT code, with our own scripts for the modes, their symmetries and their areas", "known_error": "In our tests on 40 insulators, half of 110 measured Raman lines were met within 1.4%, and nine in ten within 7%; the line of largest area was the one that is measured strongest in 8 of 10 crystals (whose spectra we took from memory), and no efficiency was set against a measured one."}, "notes": ["Strongest means of largest area. Widths aren't calculated, and a narrow line may stand taller.", "Only a few kinds of bond are examined in naming a mode's motion, so it may also stretch others.", "The remaining notes are on the crystal's structure and ground state.", "In our tests on compounds of Rh, Ir, Pd, Pt or Au with oxygen or a halogen, the gap in r²SCAN was typically 30 to 50% narrower than HSE06's, which may itself be too wide."], "caution": "Some of these results are doubtful; see the notes after them.", "values": {"lines_allowed_by_symmetry": 24, "strongest_line_cm-1": 407, "strongest_line_percent_of_area": 28, "strongest_line_efficiency_1e-9_per_cm_per_sr": 150, "total_efficiency_1e-9_per_cm_per_sr": 550, "lines": [{"frequency_cm-1": 44, "symmetry": "B1g", "area_percent_of_strongest": null, "kinetic_energy_and_motion": "O 61%, P 39%"}, {"frequency_cm-1": 63, "symmetry": "B1g", "area_percent_of_strongest": 9, "kinetic_energy_and_motion": "O 85%, P 15%"}, {"frequency_cm-1": 79, "symmetry": "B2g", "area_percent_of_strongest": 6, "kinetic_energy_and_motion": "O 77%, P 23%"}, {"frequency_cm-1": 194, "symmetry": "B3g", "area_percent_of_strongest": "<1", "kinetic_energy_and_motion": "O 60%, P 40%"}, {"frequency_cm-1": 239, "symmetry": "B2g", "area_percent_of_strongest": 4, "kinetic_energy_and_motion": "O 78%, P 22%"}, {"frequency_cm-1": 255, "symmetry": "B1g", "area_percent_of_strongest": "<1", "kinetic_energy_and_motion": "O 96%"}, {"frequency_cm-1": 339, "symmetry": "B2g", "area_percent_of_strongest": "<1", "kinetic_energy_and_motion": "O 82%, P 18%"}, {"frequency_cm-1": 341, "symmetry": "Ag", "area_percent_of_strongest": 23, "kinetic_energy_and_motion": "O 98%"}, {"frequency_cm-1": 367, "symmetry": "B3g", "area_percent_of_strongest": 5, "kinetic_energy_and_motion": "O 96%"}, {"frequency_cm-1": 407, "symmetry": "Ag", "area_percent_of_strongest": 100, "kinetic_energy_and_motion": "O 82%, P 18%"}, {"frequency_cm-1": 419, "symmetry": "B1g", "area_percent_of_strongest": "<1", "kinetic_energy_and_motion": "P 62%, O 38%"}, {"frequency_cm-1": 490, "symmetry": "B3g", "area_percent_of_strongest": 2, "kinetic_energy_and_motion": "O 98%"}, {"frequency_cm-1": 532, "symmetry": "Ag", "area_percent_of_strongest": 65, "kinetic_energy_and_motion": "O 86%"}, {"frequency_cm-1": 554, "symmetry": "B1g", "area_percent_of_strongest": 13, "kinetic_energy_and_motion": "O 75%, P 25%"}, {"frequency_cm-1": 556, "symmetry": "B3g", "area_percent_of_strongest": 3, "kinetic_energy_and_motion": "O 82%, P 18%"}, {"frequency_cm-1": 633, "symmetry": "B2g", "area_percent_of_strongest": 4, "kinetic_energy_and_motion": "O 72%, P 28%"}, {"frequency_cm-1": 672, "symmetry": "Ag", "area_percent_of_strongest": 25, "kinetic_energy_and_motion": "O 63%, P 37%"}, {"frequency_cm-1": 811, "symmetry": "B2g", "area_percent_of_strongest": 4, "kinetic_energy_and_motion": "P 66%, O 34%; stretches P–O"}, {"frequency_cm-1": 914, "symmetry": "B1g", "area_percent_of_strongest": "<1", "kinetic_energy_and_motion": "O 86%; stretches P–O"}, {"frequency_cm-1": 1040, "symmetry": "B3g", "area_percent_of_strongest": "<1", "kinetic_energy_and_motion": "O 100%; stretches P–O"}, {"frequency_cm-1": 1149, "symmetry": "Ag", "area_percent_of_strongest": 3, "kinetic_energy_and_motion": "O 71%, P 29%; stretches P–O"}, {"frequency_cm-1": 1184, "symmetry": "B3g", "area_percent_of_strongest": 20, "kinetic_energy_and_motion": "O 64%, P 36%; stretches P–O"}, {"frequency_cm-1": 1190, "symmetry": "B1g", "area_percent_of_strongest": 71, "kinetic_energy_and_motion": "O 59%, P 41%; stretches P–O"}, {"frequency_cm-1": 1200, "symmetry": "B2g", "area_percent_of_strongest": 2, "kinetic_energy_and_motion": "O 57%, P 43%; stretches P–O"}], "optical_modes_by_where_symmetry_allows_them": {"Raman": "5Ag + 7B1g + 6B2g + 6B3g", "infrared": "8B1u + 7B2u + 6B3u", "neither Raman nor infrared": "6Au"}, "mean_electronic_permittivity": 3.03}, "structure": {"cell": {"a": 12.493, "b": 4.583, "c": 4.271}, "sites": [["Pd", "2a", 0, 0, 0], ["P", "4f", 0.1722, 0.5, 0], ["O", "4g", 0.25, 0.3523, 0.25], ["O", "8i", 0.1135, 0.2642, 0.8287]], "relaxed_in": "r²SCAN", "starting_structure": "a measured one from the Crystallography Open Database"}, "ground_state": {"method": "r²SCAN", "program": "dft", "energy_above_hull_meV_per_atom": 0, "magnetic_order": "none"}, "notes_on_the_results": {"notes": ["Its lines under 50 cm⁻¹ aren't counted among the strongest, in the shares or in the efficiencies. They lie close to the laser's own line, and their areas go nearly as the inverse square of an unsure frequency. As calculated, and in percent of the strongest line above 50 cm⁻¹, the area is 6 at 44 cm⁻¹.", "The line at 1190 cm⁻¹ is 71% as strong as the strongest, so the calculation's error could make them change places.", "In the vibration at 407 cm⁻¹, with the largest move of an atom taken as 0.1 Å, the first-order changes of length include +0.07 Å for Pd–O (2.00 Å long).", "For the three strongest lines above 50 cm⁻¹, the sites with at least 15% of the kinetic energy are: O2 (46%), O1 (36%) and P (18%) in the Ag line at 407 cm⁻¹; O2 (59%) and P (41%) in the B1g line at 1190 cm⁻¹; O2 (65%) and O1 (21%) in the Ag line at 532 cm⁻¹. An element's sites are numbered in the structure's order.", "With a least direct gap of only 2.26 eV in r²SCAN, the Raman strengths are rough, and in our test a gap of 1.2 eV gave ZnO the wrong strongest line. They grow fast as a gap narrows, so any error in the gap shows in them, and a laser of 2.33 eV that is near the real gap, or above it, gives other strengths, by resonance.", "In its harmonic spectrum, by frozen waves, a mode at Γ or on the zone's boundary is too soft, beside the calculation's noise, to be sure of its frequency or that it's real."]}, "run_times": {"this_property": ["r²SCAN DFPT Γ-point phonons, permittivity and Born charges with their ground state (18 atoms, 72 k-points, further k-points of its own for the field's response): 45 s on 16 vCPUs (AMD EPYC).", "r²SCAN DFPT Raman tensors and χ⁽²⁾ with their ground state (18 atoms, 60 k-points, further k-points of its own for the field's response): 67 s on 16 vCPUs (AMD EPYC).", "Together these used 30 vCPU-minutes."]}}